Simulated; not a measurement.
{"formula": "Ag3CdCl8", "space_group": "C2/m", "property": "electric field gradients and quadrupole couplings", "method": {"name": "r²SCAN+rVV10", "program": "dft", "known_error": "In our tests on 74 crystals, none a known magnet or with a U, 83 quadrupole couplings lay typically 10% from the measured ones, but small ones can be far off, and in four salts with nearly degenerate d orbitals Fe's Mössbauer splittings were mostly 1.6 to 3 times too large."}, "notes": ["The gradients are for atoms at rest. Vzz is the tensor's principal value of largest size. A coupling is the size of eQVzz/h, for the isotope's tabulated quadrupole moment Q (Stone, IAEA, INDC(NDS)-0833, 2021). A site's number counts its element's sites in the structure's order.", "The gradients are those of the magnetic state, whose order, uneven filling of the orbitals or slight distortion can give a site a gradient or an asymmetry that the structure's symmetry forbids. Where it makes a site's atoms differ, the largest is given. An NQR line leaves out the hyperfine field of that order, which would split it.", "The remaining notes are on the crystal's structure and ground state.", "Without a U, r²SCAN+rVV10 can turn an insulating oxide or halide with moments into a metal.", "r²SCAN+rVV10 can give a metal moments that are too large, or that the real one lacks, and can choose the wrong order."], "caution": "Some of these results are doubtful; see the notes after them.", "structure": {"cell": {"a": 12.857, "b": 7.275, "c": 6.889, "beta": 117.01}, "sites": [["Ag", "2a", 0, 0, 0], ["Ag", "4f", 0.25, 0.25, 0.5], ["Cd", "2b", 0, 0.5, 0], ["Cl", "4i", 0.2647, 0, 0.2726], ["Cl", "4i", 0.2602, 0, 0.7605], ["Cl", "8j", -0.0072, 0.2374, 0.2451]], "relaxed_in": "r²SCAN+rVV10", "starting_structure": "a calculated one from the Alexandria database"}, "values": {"sites": {"Ag1": {"Vzz_1e21_V_per_m2": -4.67, "asymmetry": 0.04}, "Ag2": {"Vzz_1e21_V_per_m2": -7.99, "asymmetry": 0.27}, "Cd": {"Vzz_1e21_V_per_m2": 8.46, "asymmetry": 0.39}, "Cl1": {"Vzz_1e21_V_per_m2": -14.1, "asymmetry": 0.12, "Vzz_axis": "at 90° to its shortest bond (to Ag)", "isotope": "35Cl", "quadrupole_coupling_size_MHz": 27.9, "highest_NQR_line_MHz": 14.0}, "Cl2": {"Vzz_1e21_V_per_m2": -8.84, "asymmetry": 0.01, "Vzz_axis": "at 84° to its shortest bond (to Ag)", "isotope": "35Cl", "quadrupole_coupling_size_MHz": 17.5, "highest_NQR_line_MHz": 8.73}, "Cl3": {"Vzz_1e21_V_per_m2": 10.6, "asymmetry": 0.75, "Vzz_axis": "towards a neighbouring Ag", "isotope": "35Cl", "quadrupole_coupling_size_MHz": 21.0, "highest_NQR_line_MHz": 11.4}}}, "ground_state": {"method": "r²SCAN+rVV10", "program": "dft", "energy_above_hull_meV_per_atom": 18, "magnetic_order": "antiferromagnetic"}, "notes_on_the_results": {"notes": ["By Löwdin's projections, Cl1's p orbital along the axis of Vzz holds 1.96 electrons, and the two across it 1.73 each on average; Cl2's p orbital along the axis of Vzz holds 1.92 electrons, and the two across it 1.77 each on average; Cl3's p orbital along the axis of Vzz holds 1.72 electrons, and the two across it 1.91 each on average. These counts move charge from anions to cations, so they compare only between sites with like neighbours, and to about 0.03 electron. In our tests such counts followed large changes of a gradient, but not always those of about 10%.", "At Ag1, Ag2 and Cd, a coarser mesh of k-points may change the gradient by up to a quarter, or by 0.04 × 10²¹ V/m² where it is small."]}, "run_times": {"this_property": ["r²SCAN+rVV10 single point with electric field gradients, 2 runs (24 atoms, spin-polarised): 1.8 min (192 k-points) and 3.8 min (375 k-points) on 16 vCPUs.", "r²SCAN+rVV10 single point (24 atoms, 192 k-points, spin-polarised): 3.8 min on 16 vCPUs (Intel Xeon).", "Together these used 2.5 vCPU-hours."]}}